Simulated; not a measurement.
{"formula": "Mg5Ag6Au", "space_group": "Immm", "property": "optical response and colour of a metal", "method": {"name": "r²SCAN", "program": "dft", "known_error": "In our tests on 21 metals, its reflectance near 633 nm missed the measured one by 4 percentage points in the median, but by 19 to 28 in copper, TiN and AuAl₂, and in an earlier test by 38 in VN."}, "notes": ["The spectrum is that of independent particles, without local fields or spin–orbit coupling. The free electrons' damping isn't calculated, but taken as 0.1 eV. The transitions between bands are smeared by 0.1 eV, and their lifetimes, which would smooth peaks and dips, are left out.", "A reflectance is a flat surface's at normal incidence, and the colour is that of its mirror reflection in daylight. They and ε are means over polarisations. The film is free-standing and has that mean ε, and the sunlight is AM1.5G. The sphere is far smaller than the wavelength, and a value for a range is a mean over photon energy. The dip is the lowest clear local minimum from 390 to 750 nm, and its place is only rough.", "r²SCAN puts the filled d bands of Ag too high, so any transitions from them begin too low, in a true metal by some tenths of an eV.", "The lowest plasmon is taken as the first energy at which ε₁ rises through zero with an ε₂ under 2, or under 5 if that zero is sharp. The strongest peak of energy loss can lie far higher."], "structure": {"cell": {"a": 4.517, "b": 6.96, "c": 13.526}, "sites": [["Mg", "2a", 0, 0, 0], ["Mg", "4i", 0, 0, 0.3425], ["Mg", "4j", 0.5, 0, 0.1709], ["Ag", "4h", 0, 0.2642, 0.5], ["Ag", "8l", 0, 0.2434, 0.168], ["Au", "2d", 0.5, 0, 0.5]], "relaxed_in": "r²SCAN", "starting_structure": "a calculated one from the Alexandria database"}, "values": {"unscreened_plasma_energy_of_free_electrons_eV": 7.27, "least_unscreened_plasma_energy_over_polarisations_eV": 6.99, "polarisation_of_plasmon_and_onset": "none, as they are those of the mean ε", "lowest_plasmon_eV": 7.86, "interband_onset_eV": null, "reflectance_percent": {"450 nm": 73, "550 nm": 64, "633 nm": 75, "650 nm": 78}, "permittivity_at_633_nm": {"ε1": -12, "ε2": 7.6}, "dip_in_reflectance": {"wavelength_nm": 540, "reflectance_percent": 64}, "interband_ε2": {"0.5 eV": 133, "0.75 eV": 32, "1 eV": 14, "1.25 eV": 6.9, "1.5 eV": 5.0, "2 eV": 7.5, "3 eV": 5.7, "5 eV": 2.7}, "plasmonic_quality_−ε1/ε2_at_633_nm": 1.5, "colour_CIELAB": {"L*": 85, "a*": 7, "b*": -5, "C*": 8}, "sunlight_absorbed_by_an_opaque_piece_percent": 17, "daylight_through_a_10_nm_film_percent": 34, "width_of_hyperbolic_range_eV": 0.0, "absorption_of_a_small_sphere_in_water_um2_per_um3": {"400 to 700 nm": 18, "700 to 1350 nm": 1.4}, "mean_interband_ε2_from_800_to_2500_nm": 26}, "ground_state": {"method": "r²SCAN", "program": "dft", "energy_above_hull_meV_per_atom": 56, "magnetic_order": "none"}, "notes_on_the_results": {"notes": ["The free electrons' plasma energy is 7.27 eV (7.7 along a, 7.1 along b and 7.0 along c). With the transitions between bands, the lowest plasmon lies at 7.86 eV, where the mean ε₁ rises through zero and ε₂, with the free electrons' part, is 1.6. By axis, the lowest plasmons are: 7.89 eV along a, 7.81 eV along b and 7.89 eV along c.", "Up to 8 eV, the mean ε₂ of the transitions between bands has a local peak of 12 at 2.4 eV. It is already over 1 at 0.3 eV, the lowest energy that is looked at, so no onset is given. A clear window, in which it stays under 1 just above the plasmon, is looked for only where the plasmon lies under 5 eV.", "At 633 nm, depending on the polarisation, it reflects 77% along a, 69% along b and 79% along c, a contrast of 10 points.", "Between 0.5 and 5 eV, a small sphere of it in water absorbs with its most prominent peak at 4.81 eV, where its cross-section for each volume is 153 μm² per μm³ and ε is −2.5 + 2.7i for the polarisation that absorbs most. The sphere's plasmon needs ε₁ near −3.5 and a small ε₂.", "From 7.81 eV to 7.88 eV, ε₁ is negative for one polarisation and positive for another. But to count as hyperbolic it has to be larger in size than ε₂ in both, and no such range is 0.05 eV wide. Within that stretch it comes nearest at 7.85 eV, where ε is −0.02 + 1.6i along a, 0.02 + 1.5i along b and −0.02 + 1.6i along c."]}, "run_times": {"this_property": ["r²SCAN single point with independent-particle optics (12 atoms, 320 k-points, 160-point k-mesh for the optics, 157 bands, k·p interpolation between the k-points): 3.6 min on 4 vCPUs (Intel Xeon)."]}}